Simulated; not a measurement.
{"formula": "AuSn4", "space_group": "Ccce", "property": "electron–phonon coupling and superconductivity", "method": {"name": "Harmonic phonons and their coupling to the electrons by linear response in PBEsol, with spin–orbit coupling, and then the isotropic Eliashberg equations, with an assumed μ* of 0.13, the conventional value (arXiv:cond-mat/9604124), which we take at the phonons' root mean square energy", "program": "dft", "known_error": "In our tests on 11 heavy superconductors it gave 0.4 to 3.4 times the measured transition temperatures, and typically 0.8 times."}, "notes": ["The mesh of phonons stands for a supercell 11 Å wide. The electrons' smearing of 0.4 eV, with which the phonons were calculated, can hide a weak charge-density wave. For the sums over the Fermi surface, the phonons and their coupling were interpolated onto a much denser mesh.", "Our own script gets the gap at 0 K, which is Δ and not 2Δ, from the isotropic transition by Mitrović's fit, the coherence length from that gap, and the penetration depth from λ and the plasma energy, as means over directions for a crystal without defects.", "It's in PBEsol since the DFT code's linear response in r²SCAN doesn't take spin–orbit coupling.", "The remaining notes are on the crystal's structure and ground state.", "r²SCAN puts grey tin, the reference for Sn, about 0.1 eV per atom too far below white tin, the metal (against the real difference in Mehl et al., arXiv:2010.07168). So a metal's formation energy can be about 0.1 eV too high for each Sn atom, as our fit to measured intermetallics also finds, with a wide scatter. That changes its energy above the hull only where elemental Sn is a competing phase."], "caution": "Some of these results are doubtful; see the notes after them.", "values": {"electron_phonon_coupling_lambda": 0.71, "lambda_by_the_element_that_moves": {"Au": 0.17, "Sn": 0.54}, "three_lowest_branches_share_of_lambda_percent": 26, "most_strongly_coupled_share_of_the_zone_that_gives_half_of_lambda_percent": 46, "superconducting_temperature_K": 2.1, "superconducting_temperature_at_other_mu_star_K": {"0.10": 2.8, "0.16": 1.4}, "superconducting_temperature_anisotropic_K": 2.1, "superconducting_temperature_by_mcmillans_formula_K": 2.3, "superconducting_temperature_by_allen_and_dynes_formula_K": 2.4, "superconducting_gap_meV": 0.32, "gap_spread_percent": 25, "london_penetration_depth_nm": 49, "coherence_length_nm": 290, "sommerfeld_coefficient_with_phonon_enhancement_mJ_per_K2_per_mol_of_formula_units": 9.0, "states_of_both_spins_at_fermi_level_per_eV_per_atom": 0.44, "plasma_energy_eV": 5.2, "root_mean_square_fermi_speed_1e6_m_per_s": 0.76, "coupling_weighted_logarithmic_mean_phonon_energy_meV": 7.0, "coupling_weighted_root_mean_square_phonon_energy_meV": 9.4, "lambda_times_mean_square_phonon_energy_meV2": 63, "phonon_energy_below_which_half_of_lambda_lies_meV": 6.9, "highest_phonon_energy_meV": 18}, "measured": ["The measured superconducting critical temperature is 2.42 K, by heat capacity, on a single crystal, for the crystal whose published structure has space group Aea2 (Shen et al., Communications Materials, 2020).", "Measured on AuSn4 (orthorhombic, Aea2): superconducting temperature 2.38 K."], "structure": {"origin_choice": 2, "cell": {"a": 6.577, "b": 11.853, "c": 6.538}, "sites": [["Au", "4a", 0, 0.25, 0.25], ["Sn", "16i", 0.1647, 0.1194, 0.5852]], "relaxed_in": "r²SCAN", "starting_structure": "a measured one from the Crystallography Open Database"}, "ground_state": {"method": "r²SCAN", "program": "dft", "energy_above_hull_meV_per_atom": 85, "magnetic_order": "none"}, "notes_on_the_results": {"notes": ["The values aren't for the structure given, but for the one to which it relaxes again in PBEsol without spin–orbit coupling, where its volume is 2.3% smaller.", "The anisotropic transition temperature is from equations that let the gap vary over the Fermi surface, and follow the density of states away from the Fermi level. At a quarter of that temperature, the middle 90% of the states at the Fermi level have gaps of 0.28 to 0.36 meV, a spread of 25% of their mean.", "With an eighth of the points on the mesh for the Fermi surface, λ comes out 7% lower, and the transition 0.4 K lower. That is usually mostly the coarser mesh's own error, and no error bar. The full mesh's density of states is within 3% of the converged one. There were 2 runs, in which the phonons' mesh, the k-points and the Fermi surface's mesh stood for supercells of the following widths. The run at 11, 34 and 91 Å gave this result. At 13, 39 and 105 Å, the run lacked the memory. At q = (0, 1, 0), q = (0, 1, 0.5), q = (0.5, 0.5, 0) and q = (0.5, 0.5, 0.5) in the reciprocal axes of the cell that is given, where a distortion would double the primitive cell, the phonons are merely interpolated, so an instability there could be missed. Plainly interpolated, some phonons would be imaginary, and only their correction on a finer mesh of k-points makes them real, so λ is rougher than usual.", "The remaining notes are on the crystal's structure and ground state.", "The crystal's relaxation began in space group Aea2 with 10 atoms in the primitive cell, and ended within 0.03 Å of the higher symmetry of space group Ccce."]}, "run_times": {"this_property": ["PBEsol single point, 2 runs (10 atoms): 11 s (36 k-points) and 15 s (360 k-points) on 4 vCPUs.", "PBEsol relaxation (10 atoms, 144 k-points, 6 steps): 20 s on 4 vCPUs (AMD EPYC).", "PBEsol relaxation (10 atoms, 360 k-points, 4 steps): 24 s on 16 vCPUs (AMD EPYC).", "PBEsol+SOC DFPT electron–phonon coupling with its ground state, Boltzmann resistivity and Eliashberg equations (10 atoms, 162 k-points, 6-point q-mesh, 3,072-point fine k- and q-mesh): 7.7 h on 60 vCPUs (Intel Xeon).", "PBEsol+SOC DFPT electron–phonon coupling with its ground state, Boltzmann resistivity and Eliashberg equations, out of memory (10 atoms, 216 k-points, 8-point q-mesh): 8.2 h on 60 vCPUs (Intel Xeon).", "Together these used 954 vCPU-hours."]}}